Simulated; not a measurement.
{"formula": "Zr2Pd3Al", "space_group": "P6_3/mmc", "property": "plasma frequency and Fermi velocity", "method": {"name": "r²SCAN", "program": "The DFT code and BoltzTraP2 26.3.1", "known_error": "In our tests on 28 metals, its plasma frequencies missed the measured ones by 13% in the median and were mostly too high, most of all in the magnets Fe and FeSn, at 1.7 and 2.6 times the measured."}, "notes": ["BoltzTraP2 interpolated the bands from 549 irreducible k-points. The sums over the Fermi surface are at 300 K, without spin–orbit coupling. The plasma frequency is Drude's, unscreened. All electrons are taken to have one mean free path λ, which isn't calculated. Correlations that make electrons heavier are left out.", "These are the figures of the magnetic order that is given, and can change much with that order.", "The remaining notes are on the crystal's structure and ground state.", "r²SCAN can give a metal moments that are too large, or that the real one lacks, and can choose the wrong order."], "structure": {"cell": {"a": 5.4, "c": 8.114}, "sites": [["Zr", "4f", "1/3", "2/3", 0.0587], ["Pd", "6h", 0.8308, 0.6616, 0.25], ["Al", "2a", 0, 0, 0]], "relaxed_in": "r²SCAN", "starting_structure": "a calculated one from the Open Quantum Materials Database"}, "values": {"plasma_frequency_eV": 3.29, "rms_fermi_velocity_1e5_m_per_s": 3.39, "resistivity_times_mean_free_path_1e-16_ohm_m2": 17.0, "lowest_plasma_frequency_eV": 2.75, "highest_plasma_frequency_eV": 4.17, "resistivity_times_mean_free_path_along_best_axis_1e-16_ohm_m2": 11.5, "resistivity_times_mean_free_path_along_worst_axis_1e-16_ohm_m2": 22.4, "spin_polarisation_of_current_percent": -22}, "ground_state": {"method": "r²SCAN", "program": "dft", "energy_above_hull_meV_per_atom": 79, "magnetic_order": "ferromagnetic"}, "notes_on_the_results": {"notes": ["The plasma frequency is 2.75 eV in the ab plane and 4.17 along c, with a root mean square of 3.29.", "The resistivity times λ is 22.4 × 10⁻¹⁶ Ω m² in the ab plane and 11.5 along c, with a harmonic mean of 17.0.", "The mean plasma frequency is 2.06 eV for the majority spin and 2.57 eV for the minority spin, which add in squares. In these sums the two spins have 0.32 and 0.30 states per eV and atom, with root-mean-square velocities of 2.95 and 3.79 × 10⁵ m/s. With one relaxation time, the current's spin polarisation is 22%, in favour of the minority spin."]}, "run_times": {"this_property": ["r²SCAN single point with band energies, 8 runs (12 atoms, 486 k-points, spin-polarised): from 23 s (bands at 95 k-points) to 57 s (bands at 320 k-points) on 16 vCPUs (Intel Xeon), summing to 4.7 min.", "BoltzTraP2, band interpolation and Boltzmann transport, 4 runs (12 atoms): from 4 s (17 bands, 48 irreducible k-points) to 7 s (18 bands, 549 irreducible k-points) on 4 vCPUs (AMD EPYC), summing to 20 s.", "Together these used 76 vCPU-minutes."]}}